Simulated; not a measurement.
{"formula": "Ba2MgC6O6N6", "space_group": "R-3", "property": "point defect", "of": {"defect": "K on Ba's site"}, "method": {"name": "r²SCAN supercell at one k-point, searched from several starting structures in PBEsol, relaxed in VASP, given its energies by single points in our DFT code, corrected for its size, and set against HSE06's band edges", "program": "VASP 6.6.1 for the supercells' structures, with our DFT code for their energies, our DFT code for the band edges and the permittivity, and pydefect 0.10.1 for the correction", "known_error": "Twenty-four acceptors' levels were 0.26 eV from measured ones on average, and mostly too deep, and localised holes were up to 0.8 eV too deep; formation energies were 0.5 eV off for Schottky and Frenkel pairs, nearly all in halides, and a like calculation of neutral oxygen vacancies was 0.8 eV off. All those tests but the oxygen vacancies' had VASP's energies for the supercells, and not our DFT code's. The cells weren't relaxed again in our DFT code, which would usually change the energies only slightly. A capture's relaxation and emission peak are more sensitive to that."}, "notes": ["Charges from +1 to −1 were calculated, in a supercell of 84 atoms whose images lie 9.9 Å apart. There, at one mean-value k-point, away from Γ, VASP relaxed eight defect structures with PBEsol, and then, with r²SCAN, the best at each charge that the defect held. A relaxation stops, often at its first step in the second functional, once it is predicted to gain under 4 meV more in the first or 8 meV in the second, and that gain is counted. One that runs out of steps may have up to 50 meV left. The size correction (after Kumagai and Oba) uses a static permittivity of 6.9 to 8.7 by axis.", "The remaining notes are on the crystal's structure and ground state.", "The gap in r²SCAN is typically 20 to 30% too narrow, by our tests."], "caution": "Some of these results are doubtful; see the notes after them.", "structure": {"cell": {"a": 6.986, "c": 16.975}, "sites": [["Ba", "6c", 0, 0, 0.216], ["Mg", "3a", 0, 0, 0], ["C", "18f", 0.0583, 0.2121, 0.5896], ["O", "18f", 0.0265, 0.7772, 0.0778], ["N", "18f", 0.0595, 0.219, 0.4101]], "relaxed_in": "r²SCAN", "starting_structure": "a measured one from the Crystallography Open Database"}, "values": {"host_band_gap_eV": 5.69, "stable_charges": [0, -1], "further_charges_may_be_stable": true, "transition_levels": [{"charges": "0/-1", "above_valence_band_eV": 1.27, "below_conduction_band_eV": 4.42, "kind": "hole localised at the defect"}], "formation_energy_with_fermi_level_at_valence_band_top_eV": {"0": 2.44, "-1": 3.71}, "formation_energy_with_fermi_level_in_mid_gap_eV": 0.86, "growth_for_these_energies": {"chemical_potentials_from_elements_at_0_K_eV": {"K": -1.85, "Ba": -4.16}, "in_equilibrium_with": ["elemental C", "solid MgO from the Materials Project", "solid BaCO₃ from the Materials Project", "solid BaC₂O₂N₂ from the Materials Project", "solid KCON from our own calculations"]}, "unpaired_electrons": {"0": 1, "-1": 0}, "capture_of_a_carrier": {"charge_before": 0, "captures": "electron", "zero_phonon_line_eV": 4.42, "relaxation_energy_eV": 0.97, "mean_phonon_energy_meV": 126, "huang_rhys_factor": null, "classical_barrier_to_nonradiative_capture_eV": 3.09, "emission_peak_if_radiative_eV": 3.46, "emission_width_at_300_K_eV": 0.83}}, "ground_state": {"method": "r²SCAN", "program": "our DFT code", "energy_above_hull_meV_per_atom": 2, "magnetic_order": "none"}, "notes_on_the_results": {"notes": ["Aligned by the mean electrostatic potential, HSE06's valence-band top lies 0.60 eV below r²SCAN's, and its conduction-band bottom 0.37 eV above r²SCAN's, whose gap is 4.73 eV with the supercell's settings. Unless it is said below, a deep level stays put while those edges move, so its depth changes by that edge's shift.", "The formation energies and levels are from single points in our DFT code with r²SCAN, at the same k-point, on the structures that VASP relaxed: the perfect cell's and the defect's at charges of +1, 0 and −1, and also as the trapped hole distorts it. The elements' energies are our DFT code's too, as the chemical potentials are. The structures, the spins, the orbitals that decide which states count and the relaxation that follows a capture are VASP's. So are r²SCAN's own gap and band edges above, and the energy by which the perfect crystal traps a carrier, which therefore compares only roughly with the energies here.", "At the level (0/−1) the hole is localised on a single N (one with 2 C and 1 K neighbours). Its energy is taken from the orbital that it empties, in the distorted cell with that orbital filled, since r²SCAN would spread it out, and moves with the valence-band top from r²SCAN to HSE06. It isn't known whether the defect can turn positive, since no starting structure put a second hole into the first one's distortion.", "At a charge of −1, it has 3 N at 2.82 Å, 6 O at 2.94 to 2.97 Å and 3 C at 3.32 Å, where Ba had 3 N at 2.82 Å, 6 O at 2.87 to 2.93 Å and 3 C at 3.32 Å. At a charge of 0 the defect has the localised hole. 57% of its orbital is on one N, with 23% in all on two more N nearby. The first N's 2 bonds to C, of 1.35 Å, hardly change, and its bond to K, of 2.82 Å, lengthens by 0.21 Å.", "By these energies the crystal can't form from N₂ and O₂ at 1000 K and 1 bar (−1.03 eV for N and −1.10 eV for O), so the growth that needs the least of those gases is taken, whether or not it is the best.", "At a charge of 0 the defect can capture an electron from the conduction-band bottom, which frees 4.42 eV. The atoms then move, by 2.2 amu^½ Å in mass-weighted distance, and give 0.97 eV to phonons, so the emission peaks at 3.46 eV. Of that relaxation, 0.30 eV is the correction for the cell's size, mostly for the ions' polarisation beyond it. The motion and its forces are only those within the cell. By the forces that set off that motion, the phonons' mean energy is 126 meV, and so the Huang–Rhys factor is 7.7. That makes the band 0.82 eV wide at half its height in the cold, and 0.83 eV at 300 K. The two states' parabolas cross 3.1 eV up, which is the classical barrier to capture without light. Any error in HSE06's gap passes into these energies. Stiff modes rule the phonons' mean energy, and far softer ones the atoms' motion, so that Huang–Rhys factor can't be trusted. The electron is taken from its band's edge, though by this method it first traps itself in this crystal, by 0.45 eV, which would lower the zero-phonon line by as much. In our tests in GaN, this method's emission peaks were 0.15 to 0.9 eV too low.", "By this method a hole also traps itself in the perfect crystal, by 0.55 eV, so no more than the rest of its depth binds it to the defect.", "With the Fermi level less than 1.99 eV below the conduction-band bottom its energy is below zero, so it would form until it had pushed the Fermi level back.", "Only the nearest neighbours are listed, so longer bonds may be left out. HSE06 often makes so wide a gap too narrow, by a few tenths of an eV or, in the widest, by over 2 eV, so levels may lie further from one edge or both than is given, and one just inside the true gap may be missed. The edges' error also passes into the formation energies of charged states, and of those with a shallow or localised carrier."]}, "run_times": {"this_property": ["Our DFT code, r²SCAN single point (21 atoms, 50 k-points): 9 s on 4 vCPUs (AMD EPYC).", "Our DFT code, HSE06 single point with band energies (21 atoms, 3×3×3 k-mesh, bands at 2 k-points): 35 s on 16 vCPUs (AMD EPYC).", "Our DFT code, r²SCAN single point with band energies (21 atoms, 98 k-points, bands at 4 k-points): 12 s on 4 vCPUs (AMD EPYC).", "Our DFT code, r²SCAN DFPT Γ-point phonons, permittivity and Born charges with their ground state (21 atoms, 50 k-points, further k-points of its own for the field's response): 28 s on 16 vCPUs (AMD EPYC).", "pydefect, finite-size charge corrections, 15 runs: 2 to 6 s each on 4 vCPUs (AMD EPYC), summing to 52 s.", "Our DFT code, r²SCAN single point, 5 runs (84 atoms, 1 k-point): from 21 s (charged cell) to 49 s (spin-polarised) on 4 vCPUs (Intel Xeon), summing to 2.5 min.", "Our DFT code, r²SCAN single point with band energies (21 atoms, 98 k-points, bands at 14 k-points): 14 s on 4 vCPUs (Intel Xeon).", "Its runs, timed or not, include those on the perfect crystal, and any on an element, but not those behind its hull of competing phases."]}}